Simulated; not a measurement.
{"material": "amorphous Si₄O₅N₂", "defect": "In in place of Si", "method": "These results are calculated by density functional theory, in the hybrid HSE06 unless a key names another functional. The film is modelled by 6 periodic cells, with no surface, which were chosen from 32 for a low energy, a wide gap and few dangling bonds. First learned NEP potentials quenched them from the melt at about 4 K/ps and a chosen density, with springs against gas molecules, and the learned PET-MAD-S 1.6 annealed those. r²SCAN then aged each by keeping whichever of over 100 local disturbances lowered it, and r²SCAN+rVV10 relaxed it to zero stress. Plain r²SCAN then relaxed its atoms once more. Each site is a random Si atom of a cell. The film only relaxes about the defect, and isn't melted or annealed with it, so an impurity that was there during growth may be bonded otherwise. Our plane-wave PAW DFT code relaxed each charge at fixed volume and spin, first in r²SCAN (500 eV) from distorted starts and from the neighbouring charges' structures, and then in HSE06 (450 eV) from the best of those, at the k-point (¼, ¼, ¼), with Γ too for the band edges. Spin–orbit coupling and zero-point motion are left out. Charged cells have Kumagai and Oba's correction, and vertical levels that of Gake et al., both in our own code, with the film's dielectric constants from perturbation theory in r²SCAN, at Γ in one to three of its cells.", "known_error": "In our tests, mostly on vacancies, H and main-group guests in oxides and nitrides, a site's thermodynamic level in HSE06 moved by 0.05 eV in VASP at the same structures (root mean square), by 0.2 in a cell four times as large, and by 0.2 with 60% more starts, which moved a mean of six sites by 0.1. Most hardly moved, and a few by 1 eV or more. Those starts moved HSE06's vertical levels by 0.4 eV, and formation energies in both HSE06 and r²SCAN by 0.2, apart from two sites in Si₃N₄. Where we compared them, HSE06's gaps of such cells lay from about 1.5 eV under measured ones (SiO₂ and AlN) to about 1 over (Nb₂O₅), so whether a level near an edge is in a real film's gap isn't settled.", "check_against_measurements": "We found no measured level of an identified defect in an amorphous nitride. In HSE06, eleven vertical levels in amorphous oxides were 0.9 eV from measured absorption, photoemission and detrapping energies (root mean square), which misses our bar of 0.6, though an absorption also has the attraction that these leave out. The error in a change was 1.2 eV, against 2.1 for predicting none. HSE06's thermodynamic levels in two silicate glasses failed against redox potentials in melts: under 80% of pairs were in order, and changes were worse than predicting none. A melt compensates each charge and these cells don't, and the errors follow the defect's charge, by about 1 eV for each unit.", "warnings": ["Some of these results are doubtful; see the notes after them."], "definitions": "A level is the Fermi level at which two relaxed charges are equal in energy, whatever barrier lies between them. A vertical level keeps the atoms of its first charge, and has no attraction between electron and hole. Each method's edges are its own highest filled and lowest empty levels of the same cell with nothing added. They can be tail states, and they and the film's own traps can lie on the miscoordinated atoms that a fast quench leaves. U is the level at which a charge gains an electron less that at which it loses one. It is given only at sites where every carrier is on or beside the defect, and the spin on the In changes in both steps with no bond between anions made or broken, so its mean needn't be the difference of the mean levels. A carrier counts as spread if under about half of it lies in a sphere of 15 atoms' volume. So small a cell can't hold a shallow, hydrogen-like state. A state with no unpaired electron is spin-restricted. Each method has its own state of each charge, which is the lowest that it found, except that one with a spread carrier has to be 0.7 eV lower to count, and one with a carrier trapped elsewhere 0.5 eV. Charges that weren't tried can be lower, as the film itself can trap further carriers. A bond is any contact within 0.45 Å of the covalent radii's sum that no third atom bridges at over 80°. Formation energies have the Fermi level at the method's own valence edge, and exchange atoms with tetragonal In and Si. They leave out what the glass itself gained, where undoing the defect shows a gain. If the In held all the change, its formal valence would be the charge plus 4. An atom's spin or share is that in its Voronoi cell.", "charges_tried": ["0", "−1", "−2"], "charges_left_out_as_too_large_for_the_cell": ["−3"], "site": "2 of 6", "place_angstrom": [4.51, 4.57, 8.3], "bonds_of_the_Si_that_was_there_in_r2scan": "O at 1.61, O at 1.63, N at 1.72, N at 1.73 Å", "the_host_cells_atoms_by_number_of_bonds_in_r2scan": {"N": {"3": 20}, "O": {"2": 50}, "Si": {"4": 40}}, "structure_before_relaxing_made_from_the_r2scan_host": {"lattice_angstrom": [[11.634, -0.256, 0.171], [-0.246, 10.845, -0.217], [0.17, -0.221, 11.274]], "positions_angstrom": {"N1": [8.32, 10.47, 7.7], "N2": [6.98, 2.44, 10.48], "N3": [9.08, 9.71, 2.35], "N4": [3.96, 1.21, 9.97], "N5": [8.33, 8.08, 0.65], "N6": [2.62, 1.89, 1.25], "N7": [1.81, 10.09, 5.14], "N8": [1.41, 1.36, 3.61], "N9": [5.89, -0.08, 9.21], "N10": [10.74, 10.32, 4.77], "N11": [5.42, 3.19, 5.36], "N12": [10.48, 3.26, 8.0], "N13": [1.07, 9.55, 2.85], "N14": [8.21, -0.28, 4.99], "N15": [11.22, 9.08, 0.45], "N16": [10.86, 7.43, 2.22], "N17": [5.6, 4.95, 9.58], "N18": [10.18, 1.37, 3.58], "N19": [5.34, 3.08, 8.09], "N20": [-0.11, 7.8, 4.72], "O21": [5.24, 10.31, 4.9], "O22": [11.15, 0.43, 7.83], "O23": [4.52, 2.61, 2.85], "O24": [7.87, 3.74, 8.15], "O25": [1.38, 0.36, 10.49], "O26": [5.9, 7.86, 4.61], "O27": [11.75, 2.07, 5.91], "O28": [9.12, 4.36, 5.88], "O29": [1.71, 5.86, 5.17], "O30": [5.25, 1.02, 0.85], "O31": [6.88, 5.55, 5.53], "O32": [10.81, 0.75, 0.96], "O33": [8.95, 2.41, 1.3], "O34": [11.31, 6.09, 7.1], "O35": [4.63, 5.37, 6.89], "O36": [10.32, 8.5, 7.99], "O37": [0.43, 4.8, 9.52], "O38": [9.09, 1.88, 6.39], "O39": [10.16, 10.27, 9.82], "O40": [7.41, 8.49, 9.22], "O41": [11.44, 5.17, 3.67], "O42": [3.54, 6.33, 0.11], "O43": [1.93, 2.99, 10.53], "O44": [6.6, 1.35, 3.65], "O45": [4.68, 5.6, 4.21], "O46": [3.8, 8.44, 5.98], "O47": [1.3, 2.67, 8.06], "O48": [5.39, 4.92, 1.01], "O49": [9.62, 3.59, 10.44], "O50": [6.78, 3.88, 3.09], "O51": [9.83, 5.87, 9.06], "O52": [6.67, 6.44, 2.63], "O53": [2.02, 3.88, 3.31], "O54": [6.73, 1.18, 6.71], "O55": [2.93, 9.96, 7.92], "O56": [6.09, 7.11, 11.06], "O57": [4.26, 7.54, 2.4], "O58": [2.06, 6.27, 2.49], "O59": [3.76, 0.11, 2.95], "O60": [8.78, 6.82, 6.79], "O61": [7.9, 4.72, 0.89], "O62": [6.95, 9.66, 11.48], "O63": [6.14, 9.01, 7.02], "O64": [4.24, 1.04, 7.07], "O65": [9.13, 6.36, 4.19], "O66": [6.45, 9.67, 2.68], "O67": [0.09, 3.08, 1.82], "O68": [2.95, 4.62, 8.71], "O69": [2.01, 8.18, 0.84], "O70": [1.51, 8.06, 6.86], "Si71": [2.51, 9.27, 6.49], "Si72": [5.29, 8.89, 5.67], "Si73": [1.54, 2.6, 2.43], "Si74": [11.56, 1.11, 4.63], "Si75": [6.72, -0.16, 4.16], "Si76": [0.34, 9.4, 4.43], "Si77": [10.49, 4.37, 9.31], "Si78": [3.0, 7.06, 1.46], "Si79": [7.26, 8.17, 10.78], "Si80": [9.61, -0.23, 3.99], "Si81": [10.37, 1.9, 1.97], "Si82": [0.77, 6.97, 5.93], "Si83": [0.61, 8.67, 1.5], "Si84": [8.27, 3.31, 0.14], "Si85": [5.83, 2.75, 3.75], "Si86": [5.39, 4.93, 5.53], "Si87": [6.72, 4.99, 1.93], "Si88": [8.46, 5.8, 5.57], "Si89": [2.5, 1.51, 10.84], "Si90": [2.34, -0.09, 3.72], "Si91": [1.65, 3.8, 9.18], "Si92": [5.25, 5.72, 11.05], "Si93": [8.2, 0.55, 6.51], "Si94": [1.43, 5.33, 3.64], "Si95": [11.58, -0.48, 11.16], "Si96": [4.25, 0.28, 8.54], "Si97": [6.59, 3.53, 9.15], "Si98": [11.54, 2.0, 7.51], "Si99": [5.68, 1.1, 10.53], "Si100": [7.59, 9.44, 1.58], "Si101": [9.94, 10.1, 8.23], "Si102": [10.06, 6.89, 7.78], "Si103": [6.86, 9.72, 8.29], "Si104": [9.06, 3.33, 7.1], "Si105": [5.33, 6.9, 3.45], "Si106": [5.42, 2.12, 6.72], "Si107": [4.08, 1.36, 1.93], "Si108": [10.67, 6.61, 3.7], "Si109": [9.84, 8.48, 1.32], "In110": [4.51, 4.57, 8.3]}}, "gap_in_hse06_ev": 5.33, "gap_in_r2scan_ev": 4.35, "levels": [{"charges": "0/−1", "above_valence_edge_in_hse06_ev": 0.92, "below_conduction_edge_in_hse06_ev": 4.41, "above_valence_edge_in_r2scan_ev": 0.37, "notes_on_hse06": ["Here the spin changes on the atoms beside the In, and hardly on the In itself."]}, {"charges": "−1/−2", "above_valence_edge_in_hse06_ev": 5.23, "below_conduction_edge_in_hse06_ev": 0.1, "above_valence_edge_in_r2scan_ev": 4.41}], "vertical_levels": [{"from_charge": "0", "to_charge": "−1", "above_valence_edge_in_hse06_ev": 2.19, "below_conduction_edge_in_hse06_ev": 3.14}, {"from_charge": "−2", "to_charge": "−1", "above_valence_edge_in_hse06_ev": 2.12, "below_conduction_edge_in_hse06_ev": 3.2}], "states_in_hse06": [{"charge": "0", "unpaired_electrons": 1, "carriers": "on or beside the defect", "lowest_of_the_charges_tried_at_fermi_levels": "below 0.92 eV", "formation_energy_in_r2scan_ev": 5.9, "bonds_of_the_added_In": "O at 1.95, O at 1.97, N at 2.08, N at 2.24 Å", "atoms_with_most_spin": [{"atom": "N19", "spin": 0.79, "from_the_added_atom_angstrom": 2.2, "bonds": "Si at 1.71, Si at 1.75, In at 2.24 Å"}], "unpaired_electrons_tried_in_either_method": [1], "starts": {"HSE06": 3, "r²SCAN": 13}, "largest_force_ev_per_angstrom": 0.02, "relaxed_positions_of_atoms_that_moved_over_0.15_angstrom": {"N17": [5.8, 4.92, 9.77], "O24": [7.72, 3.66, 8.05], "O35": [4.63, 5.63, 6.61], "O37": [0.1, 4.61, 9.85], "O43": [2.12, 3.14, 10.5], "O45": [4.75, 5.52, 4.02], "O47": [1.13, 2.63, 8.23], "O48": [5.38, 4.96, 1.19], "O49": [9.27, 3.56, 10.3], "O68": [2.29, 5.01, 8.58], "Si77": [10.29, 4.33, 9.33], "Si91": [1.42, 3.88, 9.26], "Si92": [5.36, 5.72, 11.17], "In110": [4.22, 4.95, 8.41]}}, {"charge": "−1", "unpaired_electrons": 0, "lowest_of_the_charges_tried_at_fermi_levels": "above 0.92 eV and below 5.23 eV", "formation_energy_in_r2scan_ev": 6.27, "correction_included_in_hse06_ev": 0.23, "bonds_of_the_added_In": "O at 1.96, O at 1.98, N at 2.11, N at 2.12 Å", "unpaired_electrons_tried_in_either_method": [0], "starts": {"HSE06": 2, "r²SCAN": 8}, "largest_force_ev_per_angstrom": 0.013, "relaxed_positions_of_atoms_that_moved_over_0.15_angstrom": {"N17": [5.87, 4.98, 9.74], "O31": [6.93, 5.5, 5.4], "O35": [4.62, 5.67, 6.6], "O37": [0.14, 4.62, 9.83], "O43": [2.12, 3.13, 10.52], "O45": [4.75, 5.52, 4.02], "O47": [1.18, 2.61, 8.24], "O48": [5.37, 4.98, 1.16], "O49": [9.37, 3.52, 10.37], "O68": [2.34, 5.0, 8.58], "Si77": [10.32, 4.32, 9.35], "Si91": [1.46, 3.88, 9.26], "In110": [4.28, 4.82, 8.37]}}, {"charge": "−2", "unpaired_electrons": 1, "carriers": "on or beside the defect", "lowest_of_the_charges_tried_at_fermi_levels": "above 5.23 eV", "formation_energy_in_r2scan_ev": 10.69, "correction_included_in_hse06_ev": 1.05, "bonds_of_the_added_In": "O at 1.99, O at 2.02, N at 2.23 Å", "atoms_with_most_spin": [{"atom": "In110", "spin": 0.65}], "other_minima": [{"uncorrected_energy_over_this_in_hse06_ev": 0.2, "unpaired_electrons": 1}], "unpaired_electrons_tried_in_either_method": [1], "starts": {"HSE06": 2, "r²SCAN": 17}, "largest_force_ev_per_angstrom": 0.012, "relaxed_positions_of_atoms_that_moved_over_0.15_angstrom": {"N2": [7.12, 2.62, 10.5], "N4": [3.79, 1.2, 9.9], "N7": [1.88, 10.07, 5.0], "N11": [5.47, 3.16, 5.51], "N17": [5.85, 5.11, 9.69], "N19": [5.59, 2.59, 8.53], "O24": [7.8, 3.95, 8.01], "O30": [5.22, 1.36, 0.6], "O31": [6.98, 5.44, 5.34], "O35": [4.81, 5.58, 6.74], "O42": [3.63, 6.23, 0.19], "O45": [4.73, 5.46, 4.12], "O47": [1.17, 2.62, 8.12], "O54": [6.62, 1.03, 6.59], "O56": [6.04, 7.2, 11.27], "O59": [3.76, 0.13, 2.74], "O61": [8.01, 4.74, 1.06], "O68": [2.77, 4.67, 8.5], "Si87": [6.78, 4.93, 2.06], "Si92": [5.39, 5.69, 11.16], "Si97": [6.63, 3.7, 9.18], "Si99": [5.61, 1.46, 10.17], "Si106": [5.43, 2.1, 6.94], "Si107": [4.13, 1.47, 1.78], "In110": [4.2, 6.11, 8.57]}}], "notes_on_the_results": {"warnings": ["HSE06 often shares a hole between two O in silica, as at five of our six sites of Al there, where spin resonance finds it on one."]}}